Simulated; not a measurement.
{"formula": "LaRhBi2", "space_group": "I4/mmm", "property": "orbital make-up of the electronic states", "method": {"name": "r²SCAN+rVV10, with Löwdin's projections of the states", "program": "our DFT code", "known_error": "In our tests on 61 crystals, our DFT code and VASP agreed within 0.05 eV on a centre and 1 point on a share nine times in ten, but another choice of orbitals often changes a share by 10 to 60% of itself, and typically moves a centre by 0.1 eV, or by 0.3 for an early metal's d and 0.7 for a metal's p."}, "notes": ["Our DFT code projects the states on free atoms' orbitals, made orthogonal by Löwdin's method, and our own script averages over energy, so counts and shares are approximate.", "A shell's centre is the mean energy of the middle 80% of its filled states, over all its element's atoms, and its marks are the means around their 10% and 90% points. Its count includes its share of the bonds, so a formally empty shell has one too.", "Energies are from the Fermi level, and states are counted down to −12 eV, or −17 for La 5d, Bi 6s and Bi 6p. A shell may have gaps between its marks, so its centre is a mean and needn't be a level. Weight in a distant band can pull a mark far out, and the centre too.", "Densities of states are of both spins, and are converged to about 5%, except beside narrow peaks and in dips. Those at the Fermi level are averaged over about 0.1 eV, so beside a steep edge they take in its tail.", "The rest of the states lies in shells that aren't named, such as most elements' outer s, or in no orbital, as between the atoms. Most metals' empty p shells aren't projected on, so their neighbours' counts and shares take in part of that weight.", "The d shell of La is wide enough to take in part of the neighbours' states, so its weight in the filled states and at the Fermi level can be too high.", "The f shell of La is empty in the free atom, so its count is mixed in from other states, and its weight in the filled states and at the Fermi level depends much on the projection.", "These states are calculated without spin–orbit coupling, which would split Bi 6p.", "The remaining notes are on the crystal's structure and ground state.", "The magnetic orders were compared without spin–orbit coupling, which is strong on Rh, and can change which is lowest."], "caution": "The crystal's structure or ground state is in some doubt; see the notes after the results.", "values": {"filled_shells": {"La 5d": {"electrons_per_atom": 2.1, "centre_eV": null, "lower_mark_eV": null, "upper_mark_eV": -0.5}, "La 4f": {"electrons_per_atom": 0.2, "centre_eV": -1.7, "lower_mark_eV": -4.5, "upper_mark_eV": -0.2}, "Rh 4d": {"electrons_per_atom": 8.4, "centre_eV": -2.53, "lower_mark_eV": -4.1, "upper_mark_eV": -1.1}, "Bi 6s": {"electrons_per_atom": 1.7, "centre_eV": -11.12, "lower_mark_eV": -12.0, "upper_mark_eV": -7.1}, "Bi 6p": {"electrons_per_atom": 3.3, "centre_eV": -2.87, "lower_mark_eV": -4.8, "upper_mark_eV": -0.8}}, "states_at_the_fermi_level_per_eV_per_atom": 0.65, "mean_states_per_eV_per_atom_in_ranges_from_the_fermi_level": {"−1.5 to 0 eV": 0.61, "−0.3 to 0 eV": 0.55, "0 to 0.3 eV": 0.69, "0 to 1.5 eV": 0.5}, "shares_at_the_fermi_level_percent": {"Bi 6p": 35, "Rh 4d": 32, "La 5d": 23, "La 4f": 4, "Bi 6s": 2, "the rest": 4}, "states_at_the_fermi_level_per_eV_per_atom_of_its_element": {"La 5d": 0.6, "La 4f": 0.11, "Rh 4d": 0.82, "Bi 6s": 0.027, "Bi 6p": 0.45}}, "structure": {"cell": {"a": 4.618, "c": 19.899}, "sites": [["La", "4e", 0, 0, 0.1307], ["Rh", "4d", 0, 0.5, 0.25], ["Bi", "4c", 0, 0.5, 0], ["Bi", "4e", 0, 0, 0.3245]], "relaxed_in": "r²SCAN+rVV10", "starting_structure": "a calculated one from the Alexandria database"}, "ground_state": {"method": "r²SCAN+rVV10", "program": "our DFT code", "energy_above_hull_meV_per_atom": 31, "magnetic_order": "ferromagnetic", "kind_of_order_is_decided_in_this_method": false}, "notes_on_the_results": {"notes": ["Part of La 5d lies far down, among the s bands, which pull its lower mark down to −8.2 eV, and can pull its centre too, which comes out at −2.58 eV, so neither is given as a value.", "Within 1.5 eV of the Fermi level the density of states, per eV and atom and averaged over about 0.1 eV, is highest (1.07) at the lower end of that range. Within 1.5 eV of the Fermi level it is lowest (0.25) at +1.15 eV.", "The remaining notes are on the crystal's structure and ground state.", "Another structure of this formula, one from Alexandria in space group P4/nmm, lies 11 meV per atom below the crystal.", "The magnetic order is undecided, since the lowest states are too close to rank with confidence. DFT often gives a metal weak moments that the real one lacks, so this one's may not be real."]}, "run_times": {"this_property": ["Our DFT code, r²SCAN+rVV10 single point with density of states (8 atoms, 8×8×8 k-mesh, 15×15×15 k-mesh for the density of states, spin-polarised): 75 s on 16 vCPUs (AMD EPYC)."]}}